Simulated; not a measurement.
{"material": "amorphous SiO₂/largely crystalline HfO₂ with an oxide layer of 50% Al and 50% P", "family": "dipole layers between amorphous silica and largely crystalline hafnia", "design": {"dopant": "P", "codopant": "Al", "share": 50}, "added_cations_1e14_per_cm2": {"Al": 3.63, "P": 3.63}, "method": "Learned potentials made this structure. NEP89 quenched the two films, and PET-MAD relaxed them, and then, with every mass set to 25 u, melted the middle of the stack at 5000 K, held it at 3200 K for 4.5 ps, cooled it to 1400 K in 9 ps and then to 100 K, and relaxed it. r²SCAN at 500 eV (PAW, Γ point, dipole correction) then relaxed it for up to 12 steps, towards 0.12 eV/Å. Atoms tagged 0 stayed where the potentials put them, and those tagged 2 moved as one body. The undoped stacks' and crystalline oxides' values were calculated beforehand in the DFT code, with the same PAW files. A threshold shift is the vacuum step of a blank, which is the same stack with a layer of HfO₂, less this stack's. In trials with P alone, no chain of bonds joined the silica to the hafnia in 3 of 16 cells. The shift of such a cell is that of two separate faces with the oxide between them, and not of a bonded gate stack.", "check_against_measurements": "This method missed its check: for six elements, differences between mean shifts were 0.32 V off, where 0.25 was allowed and predicting no change gives 0.44. That supports a large change's direction, and not its size. The other quantities are unchecked. Measured with Al alone, in other stacks: +40 mV for each 10¹⁴/cm² (Suarez-Segovia et al., IEEE Electron Device Letters), and +0.12 V for 0.56 nm of its oxide (Zheng et al., IEEE Transactions on Electron Devices, 2022). No measured shift was compared for P.", "limits": "There is no silicon channel, gate metal or fixed charge, and the layer was put at the interface by hand. The potentials have no explicit long-range electrostatics. PET-MAD's energies favour large dipoles more than r²SCAN's do, so it probably exaggerates differences between layers. The slab's free faces can set its gap. The melt's height is fixed by an assumed volume for each oxide, which the added thickness mostly repeats.", "note": "This is one small glass. Its step scatters from glass to glass by 0.6 to 1.2 V, depending on the layer, so only the mean of many is a prediction. A state's shares are as the DFT code divides it among the atoms, and another division would give other shares.", "zero_of_the_shifts": "The blank only adds HfO₂ to HfO₂, which should shift nothing, yet its vacuum step lies 0.26 ± 0.05 V from that of the stack with no layer, for an unknown cause. So the zero of these shifts is unsure by about that much, and those from the blank were mostly more negative than the measured ones. This layer's mean shift is negative from the blank and positive from the stack with no layer, so the calculation doesn't show which way it moves a threshold.", "threshold_shift_of_all_cells_V": {"mean": -0.025, "standard_error": 0.11, "cells": 124, "mean_from_the_stack_with_no_layer": 0.246}, "r2SCAN": {"vacuum_step_hafnia_less_silica_eV": -0.15, "slab_gap_eV": 3.712, "highest_filled_state_shares": {"O": 0.96, "Si": 0.0, "Hf": 0.04, "P": 0.0, "Al": 0.0}, "lowest_empty_state_shares": {"O": 0.43, "Si": 0.02, "Hf": 0.54, "P": 0.0, "Al": 0.01}, "threshold_shift_V": -1.773, "largest_force_left_eV_per_angstrom": 0.081, "dopants": {"Al": {"effective_coordination_number": 4.23, "oxygen_bond_angstrom": 1.798, "share_of_its_oxygens_on_Si": 0.08, "share_of_its_oxygens_on_Hf": 0.69}, "P": {"effective_coordination_number": 3.92, "oxygen_bond_angstrom": 1.543, "share_of_its_oxygens_on_Si": 0.0, "share_of_its_oxygens_on_Hf": 0.8}}, "Si_O_Si_bridges": 47, "oxygens_on_one_Si": 2, "O_O_bonds": 0}, "structure_from_the_learned_potentials": {"cell_angstrom": [10.5, 10.5, 29.0], "elements": "O O O O O Si O Si O O O O Si O Si O Si O Si O O O O Si O Si Si Si O Si O O O Si O Si Si O Si Si O O Si O O Si O Si O O O O O O O Si Si O O O O Si O O O O O O Si O O Si O O O O Hf O Hf Hf Hf Hf O O O O O O O Hf O O O O O O Hf O Hf Hf O O O O O O Hf O O O O Hf O Hf O O O Hf O Hf O O O O Hf O O O O O Hf Hf Hf O O Hf Hf O O Hf O Hf Hf Hf P O O O Al O P O O O O O O Al P Al O O O O O O Al P", "tags": "111010001010100110011111111010010001111111010010001100111010000001000010112111222221212221211121221211112122112121212222221122122212111112112112111111111111111111111111", "positions_angstrom": [[3.901, 2.032, 9.886], [2.31, 7.726, 9.68], [6.158, 5.412, 11.264], [7.817, 4.798, 7.81], [0.058, 4.063, 11.946], [1.522, 1.25, 6.06], [5.402, 3.393, 7.554], [4.64, 0.647, 6.191], [6.475, 10.307, 12.705], [2.52, 8.545, 5.24], [4.146, 4.822, 9.588], [1.077, 5.396, 6.54], [4.367, 0.612, 9.233], [9.558, 6.74, 7.772], [8.636, 4.002, 6.654], [9.558, 0.865, 9.123], [3.461, 7.739, 12.591], [3.071, 0.876, 5.946], [10.462, 2.067, 8.413], [4.413, 8.875, 11.984], [1.948, 8.269, 12.203], [7.719, 6.788, 9.668], [4.199, 1.047, 12.316], [9.935, 5.376, 11.259], [10.278, 1.309, 11.552], [1.185, 8.037, 10.808], [5.114, 10.302, 11.844], [1.106, 8.886, 5.957], [8.634, 5.982, 12.137], [4.436, 5.568, 5.558], [0.708, 10.421, 5.497], [0.636, 2.874, 9.651], [4.964, 9.688, 5.557], [10.241, 6.297, 6.352], [1.336, 2.779, 5.454], [7.627, 9.226, 12.396], [4.572, 5.095, 11.138], [8.57, 9.865, 11.262], [3.641, 2.319, 11.483], [9.818, 0.104, 10.559], [3.778, 6.303, 11.883], [9.413, 4.913, 9.812], [2.011, 4.146, 6.086], [0.378, 9.372, 10.394], [1.316, 8.785, 7.584], [4.153, 4.334, 8.038], [2.088, 2.462, 11.815], [5.995, 3.208, 6.029], [0.04, 7.7, 5.574], [4.352, 5.691, 7.179], [0.336, 6.684, 11.054], [8.256, 8.701, 13.796], [7.597, 3.036, 5.924], [9.241, 5.176, 5.685], [3.04, 10.181, 9.184], [0.612, 2.667, 11.259], [7.308, 6.509, 11.21], [9.753, 3.099, 7.395], [6.885, 7.909, 11.812], [5.626, 4.54, 5.164], [3.855, 8.33, 7.479], [4.02, 8.399, 5.849], [4.667, 7.1, 5.113], [5.421, 1.825, 5.425], [1.115, 1.322, 7.605], [5.454, 10.491, 10.262], [2.792, 3.655, 7.44], [5.012, 0.698, 7.775], [2.661, 8.774, 8.501], [3.067, 4.83, 5.044], [4.354, 3.698, 11.917], [8.626, 5.834, 8.74], [2.442, 9.287, 16.106], [4.186, 4.963, 15.424], [2.266, 2.055, 23.954], [4.388, 4.944, 18.258], [4.104, 9.854, 19.846], [3.819, 10.172, 17.855], [7.516, 8.453, 23.527], [2.265, 5.866, 22.432], [0.516, 8.454, 23.53], [0.516, 3.202, 23.529], [7.516, 6.98, 22.139], [9.672, 2.829, 17.051], [0.515, 9.704, 21.945], [0.637, 10.158, 18.269], [0.517, 1.731, 22.14], [5.767, 7.308, 23.953], [0.516, 4.454, 21.947], [9.043, 7.707, 18.098], [9.264, 9.747, 23.9], [9.414, 5.663, 17.618], [0.437, 7.332, 18.801], [1.117, 1.178, 16.115], [9.265, 2.055, 23.953], [2.035, 1.756, 18.338], [4.017, 8.453, 23.53], [7.515, 1.73, 22.139], [7.978, 4.312, 16.704], [5.765, 5.866, 22.431], [7.434, 4.32, 18.752], [0.515, 3.355, 19.498], [2.312, 5.423, 19.787], [0.519, 7.451, 14.485], [2.266, 7.306, 23.956], [8.714, 7.86, 16.101], [5.765, 0.617, 22.429], [9.266, 7.306, 23.955], [5.828, 0.423, 20.246], [2.716, 8.162, 19.792], [4.014, 4.452, 21.948], [0.88, 9.053, 19.938], [7.515, 9.704, 21.943], [9.268, 6.865, 14.506], [4.014, 9.703, 21.946], [9.406, 0.104, 15.539], [2.263, 9.748, 23.904], [2.265, 0.618, 22.43], [0.516, 6.981, 22.14], [9.266, 0.618, 22.428], [5.766, 2.057, 23.954], [5.765, 4.498, 23.906], [5.681, 8.99, 15.829], [9.206, 8.741, 19.906], [7.516, 3.202, 23.53], [4.016, 1.73, 22.14], [9.634, 4.93, 15.105], [4.015, 6.979, 22.143], [7.514, 4.453, 21.946], [2.263, 4.497, 23.906], [4.109, 6.7, 19.396], [9.266, 5.867, 22.43], [7.644, 10.061, 19.78], [7.343, 6.883, 18.711], [9.095, 0.922, 19.956], [10.465, 1.72, 18.585], [2.737, 3.683, 18.504], [9.265, 4.496, 23.903], [2.23, 0.12, 20.379], [7.499, 9.616, 15.765], [5.766, 9.748, 23.903], [0.26, 5.308, 19.08], [0.488, 3.523, 15.621], [4.016, 3.202, 23.531], [6.431, 2.404, 15.415], [3.648, 2.897, 16.815], [5.296, 8.291, 19.725], [3.325, 7.837, 14.176], [1.786, 8.673, 14.574], [6.713, 0.934, 15.23], [7.405, 5.595, 19.57], [6.695, 5.705, 16.297], [7.445, 3.342, 14.784], [0.918, 10.188, 14.067], [1.418, 4.5, 17.288], [10.402, 2.061, 14.277], [6.032, 5.72, 20.306], [5.018, 5.751, 16.76], [0.165, 0.694, 14.941], [2.142, 0.191, 17.31], [4.949, 2.653, 14.76], [7.798, 9.586, 17.816], [6.456, 2.809, 16.89], [8.879, 5.722, 20.226], [4.229, 7.244, 17.37], [2.419, 3.389, 14.712], [4.135, 8.86, 16.61], [3.763, 3.502, 15.429]]}, "structure_after_r2SCAN": {"cell_angstrom": [10.5, 10.5, 29.0], "elements": "O O O O O Si O Si O O O O Si O Si O Si O Si O O O O Si O Si Si Si O Si O O O Si O Si Si O Si Si O O Si O O Si O Si O O O O O O O Si Si O O O O Si O O O O O O Si O O Si O O O O Hf O Hf Hf Hf Hf O O O O O O O Hf O O O O O O Hf O Hf Hf O O O O O O Hf O O O O Hf O Hf O O O Hf O Hf O O O O Hf O O O O O Hf Hf Hf O O Hf Hf O O Hf O Hf Hf Hf P O O O Al O P O O O O O O Al P Al O O O O O O Al P", "tags": "111010001010100110011111111010010001111111010010001100111010000001000010112111222221212221211121221211112122112121212222221122122212111112112112111111111111111111111111", "positions_angstrom": [[3.904, 2.025, 9.89], [2.289, 7.7, 9.646], [6.158, 5.404, 11.253], [7.817, 4.798, 7.81], [0.112, 4.054, 11.915], [1.522, 1.25, 6.06], [5.402, 3.393, 7.554], [4.64, 0.647, 6.191], [6.506, 10.252, 12.739], [2.52, 8.545, 5.24], [4.144, 4.817, 9.584], [1.077, 5.396, 6.54], [4.398, 0.614, 9.246], [9.558, 6.74, 7.772], [8.636, 4.002, 6.654], [9.556, 0.865, 9.122], [3.524, 7.785, 12.519], [3.071, 0.876, 5.946], [10.462, 2.067, 8.413], [4.472, 8.868, 11.804], [2.01, 8.298, 12.157], [7.721, 6.77, 9.686], [4.266, 1.037, 12.313], [9.963, 5.359, 11.24], [10.273, 1.294, 11.56], [1.201, 8.034, 10.805], [5.186, 10.299, 11.819], [1.106, 8.886, 5.957], [8.649, 5.891, 12.094], [4.436, 5.568, 5.558], [0.708, 10.421, 5.497], [0.655, 2.845, 9.654], [4.964, 9.688, 5.557], [10.241, 6.297, 6.352], [1.336, 2.779, 5.454], [7.696, 9.203, 12.449], [4.575, 5.093, 11.136], [8.567, 9.847, 11.252], [3.664, 2.298, 11.495], [9.815, 0.094, 10.558], [3.788, 6.311, 11.86], [9.485, 4.929, 9.765], [2.011, 4.146, 6.086], [0.381, 9.366, 10.388], [1.316, 8.785, 7.584], [4.153, 4.334, 8.038], [2.108, 2.402, 11.822], [5.995, 3.208, 6.029], [0.04, 7.7, 5.574], [4.352, 5.691, 7.179], [0.348, 6.694, 11.11], [8.448, 8.769, 13.82], [7.597, 3.036, 5.924], [9.241, 5.176, 5.685], [3.083, 10.158, 9.206], [0.635, 2.638, 11.268], [7.338, 6.472, 11.241], [9.753, 3.099, 7.395], [6.968, 7.856, 11.917], [5.626, 4.54, 5.164], [3.855, 8.33, 7.479], [4.02, 8.399, 5.849], [4.667, 7.1, 5.113], [5.421, 1.825, 5.425], [1.115, 1.322, 7.605], [5.542, 10.557, 10.246], [2.792, 3.655, 7.44], [5.012, 0.698, 7.775], [2.661, 8.774, 8.501], [3.067, 4.83, 5.044], [4.348, 3.696, 11.908], [8.626, 5.834, 8.74], [2.815, 9.446, 16.178], [4.574, 5.148, 15.475], [2.648, 2.229, 24.031], [4.768, 5.133, 18.315], [4.476, 10.031, 19.934], [4.168, 10.361, 17.939], [7.898, 8.627, 23.604], [2.646, 6.04, 22.508], [0.897, 8.628, 23.606], [0.898, 3.376, 23.606], [7.898, 7.154, 22.216], [10.054, 3.009, 17.129], [0.897, 9.878, 22.021], [1.005, 10.339, 18.341], [0.898, 1.905, 22.216], [6.149, 7.482, 24.03], [0.898, 4.628, 22.023], [9.401, 7.898, 18.188], [9.645, 9.921, 23.977], [9.776, 5.863, 17.683], [0.798, 7.521, 18.879], [1.468, 1.333, 16.165], [9.646, 2.229, 24.03], [2.409, 1.945, 18.364], [4.398, 8.626, 23.607], [7.896, 1.904, 22.216], [8.344, 4.48, 16.776], [6.147, 6.04, 22.508], [7.8, 4.494, 18.814], [0.939, 3.552, 19.544], [2.686, 5.607, 19.826], [0.777, 7.665, 14.619], [2.647, 7.48, 24.032], [9.023, 8.065, 16.196], [6.146, 0.791, 22.505], [9.647, 7.48, 24.031], [6.201, 0.594, 20.324], [3.079, 8.343, 19.876], [4.395, 4.626, 22.025], [1.253, 9.243, 20.021], [7.897, 9.877, 22.02], [9.542, 7.046, 14.643], [4.395, 9.876, 22.022], [9.77, 0.24, 15.531], [2.645, 9.922, 23.98], [2.647, 0.791, 22.506], [0.898, 7.155, 22.217], [9.647, 0.792, 22.505], [6.147, 2.231, 24.03], [6.147, 4.672, 23.982], [6.02, 9.196, 15.908], [9.569, 8.934, 19.978], [7.897, 3.376, 23.606], [4.398, 1.904, 22.217], [9.977, 5.1, 15.193], [4.397, 7.153, 22.22], [7.895, 4.627, 22.023], [2.644, 4.671, 23.983], [4.477, 6.879, 19.472], [9.648, 6.041, 22.507], [8.028, 10.271, 19.866], [7.712, 7.056, 18.792], [9.502, 1.11, 20.046], [10.86, 1.905, 18.679], [3.106, 3.871, 18.557], [9.647, 4.67, 23.979], [2.596, 0.322, 20.437], [7.838, 9.818, 15.856], [6.148, 9.922, 23.979], [0.639, 5.503, 19.135], [0.852, 3.704, 15.692], [4.397, 3.376, 23.607], [6.807, 2.58, 15.435], [4.029, 3.095, 16.871], [5.659, 8.467, 19.764], [3.519, 7.968, 14.099], [2.091, 8.839, 14.686], [7.097, 1.12, 15.19], [7.779, 5.764, 19.646], [7.073, 5.881, 16.357], [7.801, 3.547, 14.821], [1.313, 10.367, 14.11], [1.781, 4.689, 17.331], [10.772, 2.232, 14.321], [6.408, 5.885, 20.379], [5.391, 5.94, 16.823], [0.535, 0.862, 14.976], [2.498, 0.366, 17.373], [5.312, 2.829, 14.804], [8.155, 9.816, 17.887], [6.845, 2.933, 16.925], [9.257, 5.885, 20.29], [4.592, 7.426, 17.432], [2.793, 3.571, 14.769], [4.499, 9.053, 16.725], [4.138, 3.688, 15.483]]}, "run_times": ["melt and quench of 2 cells with the learned potential PET-MAD, 64 runs (168 atoms): 2,604 to 7,128 s each on 4 vCPUs (AMD EPYC, Intel Xeon).", "r²SCAN relaxation, 127 runs (168 atoms): 114 to 1,436 s each on 16 vCPUs (AMD EPYC, Intel Xeon).", "HSE06 single point, 4 runs (168 atoms): 409 to 771 s each on 16 vCPUs (AMD EPYC, Intel Xeon)."]}